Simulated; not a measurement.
{"formula": "Mg2TiIr3", "space_group": "Cmmm", "property": "electric field gradients and quadrupole couplings", "method": {"name": "r²SCAN", "program": "dft", "known_error": "In our tests on 74 crystals, 83 quadrupole couplings of various elements lay typically 10% from the measured ones, and within 25% four times in five, though small ones can be far off."}, "notes": ["Spin–orbit coupling is left out, which can move the gradients at and beside Ir. In our tests it moved some heavy elements' by next to nothing, and Bi's in Bi₂Se₃ by over half."], "caution": "Some of these results are doubtful; see the notes after them.", "structure": {"cell": {"a": 4.36, "b": 13.061, "c": 6.177}, "sites": [["Mg", "2a", 0, 0, 0], ["Mg", "2d", 0, 0, 0.5], ["Mg", "4i", 0, 0.3331, 0], ["Ti", "4j", 0, 0.3366, 0.5], ["Ir", "4l", 0, 0.5, 0.2537], ["Ir", "8n", 0, 0.1692, 0.2585]], "relaxed_in": "r²SCAN", "starting_structure": "a calculated one from the Alexandria database"}, "values": {"sites": null}, "ground_state": {"method": "r²SCAN", "program": "dft", "energy_above_hull_meV_per_atom": 0, "magnetic_order": "none"}, "notes_on_the_results": {"notes": ["The gradients are for atoms at rest. Vzz is the tensor's principal value of largest size, in 10²¹ V/m², and η its asymmetry. C_Q is the size of eQVzz/h, for ¹⁹¹Ir, which has spin 3/2 and Q = +816 mb (Stone, IAEA, INDC(NDS)-0833, 2021). A site's number counts its element's sites in the structure's order. None is given as a value, since a gradient at Ir didn't settle.", "The gradient at Ir1 didn't settle, since its Vzz of about +4.51 changes by 1.17 on a coarser mesh of k-points.", "The gradient at Ir2 didn't settle, since its Vzz of about −3.00 changes by 1.33 on a coarser mesh of k-points.", "Vzz at other sites: Mg1 −0.43, Mg2 +0.14 (with η = 0.83, so of unsure sign), Mg3 −0.23, Ti −0.09. Vzz at Ti is unsure, since it changes much with the k-points.", "At another element's site that isn't called unsure, a coarser mesh of k-points may change the gradient by up to a quarter, or by 0.04 × 10²¹ V/m² where it is small."]}, "run_times": {"this_property": ["r²SCAN single point with electric field gradients (12 atoms, 1,050 k-points, 800 eV cutoff): 62 s on 16 vCPUs (AMD EPYC).", "r²SCAN single point with electric field gradients (12 atoms, 480 k-points, 800 eV cutoff): 1.7 min on 4 vCPUs (AMD EPYC).", "Together these used 23 vCPU-minutes."]}}